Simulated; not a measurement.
{"material": "amorphous Si₂Ta₂O₉ on Ge", "family": "amorphous insulators on silicon, germanium and other cubic channels", "design": {"channel": "Ge", "host": "Si", "guest": "Ta", "share": 0.5, "nitrogen": 0}, "what": "one periodic stack of amorphous Si₂Ta₂O₉ and Ge(001), with two interfaces", "formula": "Ta20Ge88O106Si20", "method": "A stack is periodic, with two abrupt interfaces on Ge(001), and has no native oxide, interlayer, hydrogen or fixed charge. The insulator has just enough extra anions to take the electrons of the faces' cut bonds. The insulator was melted and quenched between the faces by the learned potential PET-MAD, with every mass set to 25 u, under restraints that keep the channel whole, its back bonds free of anions, the anions apart and the film unpolarised. Then r²SCAN relaxed it for up to about eight steps at one k-point, with the channel's inner planes held, and lined up the two sides by the potentials at their atoms. The insulator's edges are medians over 6 cells of the glass alone, which PET-MAD quenched and r²SCAN relaxed. They are from PBE0 with 1/ε∞ of exact exchange, in one snapshot of PET-MAD's zero-point and 300 K vibrations. The channel's edges are HSE06's at r²SCAN's lattice, with the valence edge raised as spin–orbit coupling raises r²SCAN's. The code is our DFT code, but for the channel's lattice and spin–orbit shift and the glass's ε∞, which are VASP's.", "check_against_measurements": {"summary": "This method failed its check, against internal photoemission from one group on 12 channels and photoemission from seven groups on silicon. Between channels, a change in the insulator's conduction edge over the channel's valence edge was 0.68 eV off (root mean square), where 0.5 was allowed and predicting no change gives 0.70. A change of insulator was 0.69 eV off for electrons, against 0.64, and 0.87 for holes, against 0.92. Without silica, both were about twice as far off as predicting no change. Against internal photoemission, the conduction edges of insulators other than silica lay 0.5 eV too low on silicon, on average, and 0.5 eV too high on germanium. Barriers for holes were 0.7 eV too high on average, and Al₂O₃'s and HfO₂'s on silicon 0.9 to 2.3 eV too high. Nine of the alloy channels weren't compared, SiGe among them. The channel's gap, which the barrier for electrons subtracts, is unchecked, as are the density, the permittivity and the bonds.", "properties": {}}, "caveats": ["The potential feels no long-range field, and it sets where the ions near the interface end up, and so the interface's dipole. Melting eight pairs again in r²SCAN moved their mean barriers by up to 0.7 eV, and the standard errors leave that out.", "A stack has a gap if r²SCAN gives it over 0.3 eV at its one k-point. The others are averaged in, and the mean is unsound if they are the majority.", "By our own rule, a cell is partly crystallised if its cations' strongest Bragg peak is over half a perfect crystal's. Glassy ones have 0.15 to 0.4 of it, and some lie between.", "The hybrid's gaps of these glasses can miss those of real films by about 2 eV either way. Silica's is 9.9 eV against a measured 8.9 (Afanas'ev and Stesmans, 2000)."], "this_stack": {"electron_barrier_ev": 1.489, "hole_barrier_ev": 4.651, "r2scan_gap_at_one_k_point_ev": 0.381}, "mean_of_all_stacks": {"electron_barrier_ev": 1.93, "hole_barrier_ev": 4.209, "percent_with_a_gap": 100.0}, "partly_crystallised": false, "strongest_bragg_peak_of_the_cations": 0.147, "mean_atom_of_the_channel_faces": {"bonds_to_insulator_anions": 2.125, "bonds_to_insulator_cations": 0.0, "bonds_along_the_face": 0.0, "share_with_under_four_bonds": 0.0}, "largest_force_left_ev_angstrom": 0.235, "quench_ps": 13.8, "structure_from_learned_potential": {"lattice_angstrom": [[11.361, 0.0, 0.0], [0.0, 11.361, 0.0], [0.0, 0.0, 32.34]], "sites_fractional": [["Ge", 0.0142, 0.0055, 0.4434], ["Ge", 0.2886, 0.3145, 0.4298], ["Ge", 0.0299, 0.5027, 0.4336], ["Ge", 0.2186, 0.7158, 0.4384], ["Ge", 0.5281, 0.0165, 0.4426], ["Ge", 0.7477, 0.217, 0.443], ["Ge", 0.5383, 0.4503, 0.4514], ["Ge", 0.6992, 0.6989, 0.455], ["Ge", 0.1302, 0.3797, 0.3842], ["Ge", 0.3821, 0.131, 0.4004], ["Ge", 0.1272, 0.8729, 0.3972], ["Ge", 0.3626, 0.6052, 0.3974], ["Ge", 0.646, 0.3577, 0.3959], ["Ge", 0.8763, 0.107, 0.3972], ["Ge", 0.6241, 0.8586, 0.4026], ["Ge", 0.8664, 0.6207, 0.4045], ["Ge", 0.9941, 0.2418, 0.3518], ["Ge", 0.253, 0.0035, 0.3543], ["Ge", 0.9923, 0.7493, 0.3553], ["Ge", 0.2524, 0.5038, 0.3452], ["Ge", 0.5029, 0.2485, 0.3526], ["Ge", 0.7445, 0.9883, 0.3539], ["Ge", 0.4964, 0.7425, 0.3555], ["Ge", 0.7538, 0.5015, 0.3538], ["Ge", 0.125, 0.125, 0.3074], ["Ge", 0.375, 0.375, 0.3074], ["Ge", 0.125, 0.625, 0.3074], ["Ge", 0.375, 0.875, 0.3074], ["Ge", 0.625, 0.125, 0.3074], ["Ge", 0.875, 0.375, 0.3074], ["Ge", 0.625, 0.625, 0.3074], ["Ge", 0.875, 0.875, 0.3074], ["Ge", 0.0, 0.0, 0.2635], ["Ge", 0.25, 0.25, 0.2635], ["Ge", 0.0, 0.5, 0.2635], ["Ge", 0.25, 0.75, 0.2635], ["Ge", 0.5, 0.0, 0.2635], ["Ge", 0.75, 0.25, 0.2635], ["Ge", 0.5, 0.5, 0.2635], ["Ge", 0.75, 0.75, 0.2635], ["Ge", 0.125, 0.375, 0.2196], ["Ge", 0.375, 0.125, 0.2196], ["Ge", 0.125, 0.875, 0.2196], ["Ge", 0.375, 0.625, 0.2196], ["Ge", 0.625, 0.375, 0.2196], ["Ge", 0.875, 0.125, 0.2196], ["Ge", 0.625, 0.875, 0.2196], ["Ge", 0.875, 0.625, 0.2196], ["Ge", 0.0, 0.25, 0.1756], ["Ge", 0.25, 0.0, 0.1756], ["Ge", 0.0, 0.75, 0.1756], ["Ge", 0.25, 0.5, 0.1756], ["Ge", 0.5, 0.25, 0.1756], ["Ge", 0.75, 0.0, 0.1756], ["Ge", 0.5, 0.75, 0.1756], ["Ge", 0.75, 0.5, 0.1756], ["Ge", 0.125, 0.125, 0.1317], ["Ge", 0.375, 0.375, 0.1317], ["Ge", 0.125, 0.625, 0.1317], ["Ge", 0.375, 0.875, 0.1317], ["Ge", 0.625, 0.125, 0.1317], ["Ge", 0.875, 0.375, 0.1317], ["Ge", 0.625, 0.625, 0.1317], ["Ge", 0.875, 0.875, 0.1317], ["Ge", 0.9966, 0.0047, 0.0885], ["Ge", 0.2471, 0.2536, 0.0872], ["Ge", 0.9926, 0.5063, 0.0873], ["Ge", 0.2492, 0.754, 0.0876], ["Ge", 0.4962, 0.0018, 0.089], ["Ge", 0.7461, 0.2571, 0.0904], ["Ge", 0.5011, 0.5029, 0.0869], ["Ge", 0.7426, 0.7581, 0.0878], ["Ge", 0.1133, 0.3759, 0.045], ["Ge", 0.3777, 0.1318, 0.0449], ["Ge", 0.1195, 0.8797, 0.0457], ["Ge", 0.3705, 0.6245, 0.0445], ["Ge", 0.6333, 0.3822, 0.0454], ["Ge", 0.8648, 0.1321, 0.0487], ["Ge", 0.5968, 0.8618, 0.0451], ["Ge", 0.8711, 0.6386, 0.0439], ["Ge", 0.9895, 0.2492, 0.0004], ["Ge", 0.2213, 0.0301, 0.0054], ["Ge", 0.0182, 0.7407, 0.0008], ["Ge", 0.2257, 0.5129, 0.0045], ["Ge", 0.506, 0.2623, 0.0029], ["Ge", 0.7256, 0.0084, 0.0141], ["Ge", 0.4378, 0.7528, 0.9875], ["Ge", 0.7555, 0.5061, 0.0008], ["O", 0.0001, 0.7968, 0.9506], ["Si", 0.5058, 0.2783, 0.5354], ["Ta", 0.0023, 0.8298, 0.7096], ["Ta", 0.87, 0.4516, 0.6113], ["O", 0.7622, 0.2457, 0.9185], ["O", 0.2069, 0.4559, 0.6454], ["O", 0.7767, 0.6477, 0.8311], ["Ta", 0.3325, 0.4145, 0.6086], ["Si", 0.7692, 0.252, 0.5413], ["O", 0.7322, 0.563, 0.7491], ["O", 0.0165, 0.4265, 0.5862], ["O", 0.7338, 0.8677, 0.6026], ["O", 0.4552, 0.3537, 0.5735], ["O", 0.3724, 0.2972, 0.6485], ["Si", 0.65, 0.6911, 0.9387], ["Ta", 0.8614, 0.6417, 0.7756], ["Si", 0.4303, 0.0245, 0.5313], ["O", 0.1287, 0.634, 0.9959], ["O", 0.8487, 0.8754, 0.8699], ["Si", 0.2686, 0.8214, 0.5264], ["O", 0.1452, 0.4408, 0.836], ["O", 0.419, 0.1655, 0.5265], ["Ta", 0.0647, 0.5926, 0.8589], ["O", 0.3855, 0.2076, 0.7311], ["O", 0.4685, 0.2383, 0.8038], ["O", 0.9585, 0.5439, 0.8088], ["O", 0.5786, 0.5965, 0.4632], ["O", 0.7082, 0.303, 0.718], ["Ta", 0.7733, 0.9598, 0.6514], ["Ta", 0.1028, 0.1418, 0.924], ["O", 0.557, 0.6543, 0.8054], ["Ta", 0.4719, 0.9469, 0.6286], ["O", 0.2929, 0.7912, 0.4784], ["Si", 0.7954, 0.2437, 0.6842], ["O", 0.9856, 0.9755, 0.8172], ["O", 0.929, 0.2283, 0.7025], ["Si", 0.3702, 0.9644, 0.937], ["O", 0.1751, 0.6049, 0.788], ["O", 0.1706, 0.2936, 0.7005], ["O", 0.6293, 0.4278, 0.8174], ["O", 0.4807, 0.0474, 0.9317], ["O", 0.9051, 0.7974, 0.5536], ["O", 0.0445, 0.2006, 0.6045], ["O", 0.3056, 0.9572, 0.538], ["Si", 0.4194, 0.679, 0.801], ["O", 0.3747, 0.0522, 0.6555], ["O", 0.5888, 0.6568, 0.8949], ["Ta", 0.8702, 0.8902, 0.9296], ["O", 0.7969, 0.3346, 0.6452], ["O", 0.0259, 0.0016, 0.5595], ["O", 0.8316, 0.8611, 0.6904], ["O", 0.8427, 0.1486, 0.5645], ["O", 0.391, 0.2485, 0.8792], ["O", 0.0646, 0.816, 0.6615], ["Si", 0.4674, 0.1695, 0.8474], ["O", 0.399, 0.4858, 0.9008], ["Si", 0.0068, 0.8804, 0.5338], ["O", 0.7984, 0.3759, 0.5649], ["O", 0.2271, 0.2578, 0.9348], ["O", 0.1344, 0.1542, 0.8653], ["O", 0.2411, 0.4835, 0.9496], ["O", 0.9376, 0.3334, 0.8582], ["Si", 0.0856, 0.3068, 0.5736], ["O", 0.6487, 0.5762, 0.9693], ["O", 0.1302, 0.8082, 0.5364], ["O", 0.0219, 0.7491, 0.8449], ["Si", 0.2493, 0.4899, 0.8052], ["O", 0.7786, 0.7455, 0.9343], ["O", 0.0779, 0.1415, 0.4609], ["O", 0.9752, 0.5314, 0.8989], ["O", 0.8063, 0.6026, 0.5979], ["O", 0.384, 0.461, 0.4332], ["O", 0.9706, 0.9182, 0.4866], ["Ta", 0.8559, 0.3789, 0.9091], ["O", 0.3844, 0.3648, 0.9904], ["O", 0.3471, 0.8868, 0.8966], ["O", 0.4194, 0.7922, 0.6259], ["O", 0.0189, 0.2024, 0.7861], ["O", 0.7427, 0.1156, 0.6733], ["O", 0.5808, 0.6998, 0.577], ["Si", 0.0852, 0.271, 0.4821], ["O", 0.9938, 0.0191, 0.9199], ["O", 0.9488, 0.6704, 0.7281], ["O", 0.5082, 0.3998, 0.7477], ["O", 0.1429, 0.8026, 0.745], ["Si", 0.9276, 0.8508, 0.8308], ["O", 0.9661, 0.485, 0.663], ["O", 0.7218, 0.7297, 0.5089], ["O", 0.3511, 0.7324, 0.5528], ["O", 0.5177, 0.366, 0.4963], ["O", 0.9902, 0.9972, 0.7273], ["O", 0.1636, 0.0863, 0.6814], ["O", 0.0448, 0.4201, 0.7486], ["O", 0.84, 0.9348, 0.9866], ["Si", 0.3493, 0.9157, 0.8478], ["O", 0.2083, 0.6294, 0.8862], ["Ta", 0.1201, 0.0659, 0.8155], ["Ta", 0.9764, 0.3598, 0.8005], ["Si", 0.4423, 0.6936, 0.5884], ["Si", 0.2167, 0.683, 0.7473], ["O", 0.0985, 0.1295, 0.9908], ["Si", 0.9573, 0.0948, 0.5878], ["Ta", 0.3004, 0.1868, 0.683], ["O", 0.0474, 0.256, 0.5297], ["O", 0.3954, 0.7997, 0.8256], ["Ta", 0.061, 0.1414, 0.7235], ["O", 0.3587, 0.6956, 0.7554], ["O", 0.1221, 0.6072, 0.4608], ["O", 0.223, 0.3404, 0.5732], ["O", 0.9908, 0.2622, 0.9428], ["O", 0.2401, 0.0303, 0.9469], ["O", 0.1875, 0.5945, 0.7094], ["O", 0.7298, 0.9976, 0.9217], ["Ta", 0.7503, 0.7366, 0.5667], ["O", 0.7373, 0.4725, 0.889], ["O", 0.1905, 0.0957, 0.7642], ["Ta", 0.6468, 0.5723, 0.8485], ["O", 0.5681, 0.7898, 0.9608], ["O", 0.2155, 0.9411, 0.8329], ["O", 0.3645, 0.5584, 0.8224], ["O", 0.7982, 0.2637, 0.4925], ["O", 0.5245, 0.2689, 0.9462], ["O", 0.6328, 0.1222, 0.46], ["O", 0.8695, 0.8066, 0.787], ["O", 0.2924, 0.3801, 0.7773], ["Ta", 0.1035, 0.4579, 0.6931], ["Ta", 0.3678, 0.3395, 0.9295], ["O", 0.6474, 0.1248, 0.9871], ["O", 0.4, 0.568, 0.6065], ["O", 0.4944, 0.9617, 0.493], ["O", 0.3693, 0.8946, 0.9818], ["O", 0.4175, 0.0374, 0.8388], ["O", 0.9113, 0.0239, 0.6281], ["O", 0.8532, 0.4256, 0.9686], ["O", 0.3611, 0.6842, 0.9455], ["Si", 0.4124, 0.3083, 0.7658], ["Ta", 0.6723, 0.4122, 0.7609], ["O", 0.0002, 0.3771, 0.4656], ["Ta", 0.6374, 0.1284, 0.9237], ["O", 0.5991, 0.9436, 0.6622], ["O", 0.5969, 0.1555, 0.8667], ["O", 0.6316, 0.2231, 0.5487], ["Si", 0.305, 0.5823, 0.9189], ["O", 0.2235, 0.3111, 0.4798], ["O", 0.5029, 0.0, 0.5752], ["O", 0.8235, 0.3568, 0.7833]]}, "structure_after_r2scan": {"lattice_angstrom": [[11.361, 0.0, 0.0], [0.0, 11.361, 0.0], [0.0, 0.0, 32.34]], "sites_fractional": [["Ge", 0.0106, 0.9989, 0.4394], ["Ge", 0.2845, 0.2943, 0.4312], ["Ge", 0.0382, 0.5017, 0.4298], ["Ge", 0.2367, 0.7092, 0.4307], ["Ge", 0.5296, 0.0126, 0.4383], ["Ge", 0.7463, 0.2151, 0.4393], ["Ge", 0.5264, 0.4466, 0.4492], ["Ge", 0.6932, 0.6905, 0.4514], ["Ge", 0.1402, 0.3746, 0.3831], ["Ge", 0.3799, 0.1225, 0.3987], ["Ge", 0.131, 0.8691, 0.3954], ["Ge", 0.393, 0.6077, 0.3938], ["Ge", 0.6423, 0.3607, 0.3953], ["Ge", 0.8748, 0.1041, 0.3945], ["Ge", 0.6243, 0.8559, 0.3997], ["Ge", 0.8684, 0.6149, 0.4038], ["Ge", 0.9958, 0.2429, 0.351], ["Ge", 0.2523, 0.0005, 0.3523], ["Ge", 0.9922, 0.7483, 0.3542], ["Ge", 0.2608, 0.5091, 0.3461], ["Ge", 0.5018, 0.2465, 0.3524], ["Ge", 0.7429, 0.9877, 0.3515], ["Ge", 0.4966, 0.749, 0.3507], ["Ge", 0.753, 0.5003, 0.3525], ["Ge", 0.125, 0.125, 0.3074], ["Ge", 0.375, 0.375, 0.3074], ["Ge", 0.125, 0.625, 0.3074], ["Ge", 0.375, 0.875, 0.3074], ["Ge", 0.625, 0.125, 0.3074], ["Ge", 0.875, 0.375, 0.3074], ["Ge", 0.625, 0.625, 0.3074], ["Ge", 0.875, 0.875, 0.3074], ["Ge", 0.0, 0.0, 0.2635], ["Ge", 0.25, 0.25, 0.2635], ["Ge", 0.0, 0.5, 0.2635], ["Ge", 0.25, 0.75, 0.2635], ["Ge", 0.5, 0.0, 0.2635], ["Ge", 0.75, 0.25, 0.2635], ["Ge", 0.5, 0.5, 0.2635], ["Ge", 0.75, 0.75, 0.2635], ["Ge", 0.125, 0.375, 0.2196], ["Ge", 0.375, 0.125, 0.2196], ["Ge", 0.125, 0.875, 0.2196], ["Ge", 0.375, 0.625, 0.2196], ["Ge", 0.625, 0.375, 0.2196], ["Ge", 0.875, 0.125, 0.2196], ["Ge", 0.625, 0.875, 0.2196], ["Ge", 0.875, 0.625, 0.2196], ["Ge", 0.0, 0.25, 0.1756], ["Ge", 0.25, 0.0, 0.1756], ["Ge", 0.0, 0.75, 0.1756], ["Ge", 0.25, 0.5, 0.1756], ["Ge", 0.5, 0.25, 0.1756], ["Ge", 0.75, 0.0, 0.1756], ["Ge", 0.5, 0.75, 0.1756], ["Ge", 0.75, 0.5, 0.1756], ["Ge", 0.125, 0.125, 0.1317], ["Ge", 0.375, 0.375, 0.1317], ["Ge", 0.125, 0.625, 0.1317], ["Ge", 0.375, 0.875, 0.1317], ["Ge", 0.625, 0.125, 0.1317], ["Ge", 0.875, 0.375, 0.1317], ["Ge", 0.625, 0.625, 0.1317], ["Ge", 0.875, 0.875, 0.1317], ["Ge", 0.998, 0.0035, 0.088], ["Ge", 0.2484, 0.2519, 0.0865], ["Ge", 0.9938, 0.5046, 0.0867], ["Ge", 0.2502, 0.7519, 0.0873], ["Ge", 0.4976, 0.9991, 0.0883], ["Ge", 0.7477, 0.2554, 0.0896], ["Ge", 0.501, 0.5017, 0.0864], ["Ge", 0.7427, 0.7566, 0.087], ["Ge", 0.1145, 0.3737, 0.0432], ["Ge", 0.379, 0.1284, 0.0431], ["Ge", 0.1197, 0.8759, 0.0442], ["Ge", 0.3704, 0.6223, 0.0426], ["Ge", 0.6328, 0.3793, 0.0435], ["Ge", 0.8648, 0.1282, 0.047], ["Ge", 0.5983, 0.8605, 0.0434], ["Ge", 0.8707, 0.6359, 0.0421], ["Ge", 0.9949, 0.2406, 0.9999], ["Ge", 0.2254, 0.023, 0.0043], ["Ge", 0.0184, 0.7379, 0.9987], ["Ge", 0.2216, 0.5143, 0.0027], ["Ge", 0.5045, 0.2599, 0.0011], ["Ge", 0.7265, 0.0048, 0.0121], ["Ge", 0.4474, 0.7522, 0.988], ["Ge", 0.7541, 0.5041, 0.9988], ["O", 0.9984, 0.7938, 0.9482], ["Si", 0.5146, 0.2721, 0.5318], ["Ta", 0.0017, 0.8193, 0.7069], ["Ta", 0.8709, 0.4438, 0.6083], ["O", 0.7596, 0.2407, 0.9148], ["O", 0.2101, 0.446, 0.6425], ["O", 0.7786, 0.6401, 0.8274], ["Ta", 0.3317, 0.4056, 0.6037], ["Si", 0.7735, 0.2396, 0.5386], ["O", 0.738, 0.5508, 0.7452], ["O", 0.0183, 0.4211, 0.5836], ["O", 0.7379, 0.8618, 0.598], ["O", 0.4564, 0.3453, 0.5696], ["O", 0.3682, 0.2835, 0.643], ["Si", 0.6494, 0.6868, 0.9352], ["Ta", 0.8654, 0.6299, 0.7732], ["Si", 0.4338, 0.0208, 0.5265], ["O", 0.1228, 0.6285, 0.9888], ["O", 0.8496, 0.8699, 0.8657], ["Si", 0.2722, 0.8195, 0.5198], ["O", 0.1494, 0.4345, 0.8335], ["O", 0.4261, 0.162, 0.5211], ["Ta", 0.07, 0.5865, 0.8573], ["O", 0.3881, 0.2048, 0.7271], ["O", 0.4669, 0.2314, 0.8008], ["O", 0.963, 0.5336, 0.8064], ["O", 0.5748, 0.5909, 0.4639], ["O", 0.7096, 0.2907, 0.7159], ["Ta", 0.7767, 0.9508, 0.6475], ["Ta", 0.1037, 0.1338, 0.9227], ["O", 0.5613, 0.6421, 0.8011], ["Ta", 0.4719, 0.9379, 0.6252], ["O", 0.2998, 0.7904, 0.4724], ["Si", 0.7964, 0.2352, 0.6812], ["O", 0.9901, 0.966, 0.8128], ["O", 0.9299, 0.2176, 0.6992], ["Si", 0.3693, 0.956, 0.9348], ["O", 0.1773, 0.598, 0.7852], ["O", 0.1716, 0.2847, 0.697], ["O", 0.6325, 0.4169, 0.8149], ["O", 0.4789, 0.0391, 0.9277], ["O", 0.9096, 0.7889, 0.5499], ["O", 0.0468, 0.1923, 0.6014], ["O", 0.3063, 0.957, 0.5305], ["Si", 0.4249, 0.6737, 0.7987], ["O", 0.3748, 0.0405, 0.6532], ["O", 0.5899, 0.6474, 0.8911], ["Ta", 0.8691, 0.8848, 0.9263], ["O", 0.7972, 0.3291, 0.6431], ["O", 0.031, 0.9938, 0.5556], ["O", 0.8323, 0.8513, 0.6869], ["O", 0.8447, 0.1357, 0.5625], ["O", 0.3906, 0.2489, 0.8761], ["O", 0.0631, 0.8051, 0.6588], ["Si", 0.4645, 0.1656, 0.8454], ["O", 0.3992, 0.4827, 0.8989], ["Si", 0.0087, 0.8737, 0.5292], ["O", 0.8045, 0.3638, 0.5621], ["O", 0.2247, 0.2541, 0.9312], ["O", 0.1407, 0.1385, 0.8635], ["O", 0.2411, 0.4788, 0.9478], ["O", 0.943, 0.3229, 0.8563], ["Si", 0.0835, 0.2999, 0.5704], ["O", 0.6481, 0.5738, 0.9663], ["O", 0.1335, 0.8039, 0.5294], ["O", 0.0233, 0.7406, 0.8413], ["Si", 0.2529, 0.4843, 0.8028], ["O", 0.7784, 0.7389, 0.9291], ["O", 0.0542, 0.143, 0.4564], ["O", 0.9793, 0.5224, 0.8959], ["O", 0.8077, 0.5934, 0.5934], ["O", 0.3722, 0.4208, 0.4421], ["O", 0.9651, 0.9145, 0.4833], ["Ta", 0.8574, 0.3699, 0.908], ["O", 0.3839, 0.3611, 0.9878], ["O", 0.3452, 0.8786, 0.8941], ["O", 0.4188, 0.7834, 0.6219], ["O", 0.0232, 0.193, 0.7839], ["O", 0.7457, 0.1084, 0.6676], ["O", 0.5817, 0.6931, 0.5734], ["Si", 0.0742, 0.2665, 0.48], ["O", 0.9924, 0.0136, 0.9162], ["O", 0.9509, 0.6588, 0.7249], ["O", 0.5128, 0.3928, 0.7446], ["O", 0.1449, 0.7936, 0.7412], ["Si", 0.9297, 0.8427, 0.8273], ["O", 0.971, 0.4743, 0.6601], ["O", 0.7243, 0.7262, 0.5053], ["O", 0.3563, 0.734, 0.5472], ["O", 0.5467, 0.361, 0.4949], ["O", 0.9919, 0.9884, 0.7237], ["O", 0.1635, 0.0784, 0.6792], ["O", 0.0487, 0.4104, 0.7461], ["O", 0.8347, 0.9303, 0.9821], ["Si", 0.3507, 0.9075, 0.8455], ["O", 0.2124, 0.6252, 0.8845], ["Ta", 0.1274, 0.052, 0.8137], ["Ta", 0.9809, 0.3492, 0.7995], ["Si", 0.4421, 0.6881, 0.5835], ["Si", 0.2203, 0.6753, 0.7447], ["O", 0.1003, 0.1209, 0.9882], ["Si", 0.9618, 0.0843, 0.5846], ["Ta", 0.3015, 0.1769, 0.6796], ["O", 0.0359, 0.2498, 0.5277], ["O", 0.4095, 0.7969, 0.823], ["Ta", 0.0619, 0.1332, 0.7218], ["O", 0.3616, 0.6909, 0.7534], ["O", 0.1309, 0.6102, 0.4538], ["O", 0.2214, 0.3333, 0.5687], ["O", 0.9898, 0.2539, 0.9417], ["O", 0.2406, 0.0242, 0.9447], ["O", 0.1941, 0.5855, 0.7068], ["O", 0.7295, 0.993, 0.9166], ["Ta", 0.7528, 0.7293, 0.5624], ["O", 0.7428, 0.465, 0.885], ["O", 0.1935, 0.0863, 0.7618], ["Ta", 0.6501, 0.5627, 0.8459], ["O", 0.5664, 0.7877, 0.9547], ["O", 0.217, 0.9202, 0.8282], ["O", 0.3667, 0.5545, 0.82], ["O", 0.8031, 0.247, 0.4898], ["O", 0.5214, 0.2614, 0.9441], ["O", 0.6247, 0.1276, 0.4539], ["O", 0.8742, 0.7963, 0.783], ["O", 0.2962, 0.3778, 0.7732], ["Ta", 0.1071, 0.4494, 0.6909], ["Ta", 0.3658, 0.3367, 0.9277], ["O", 0.6482, 0.1176, 0.9833], ["O", 0.3952, 0.561, 0.5992], ["O", 0.5037, 0.9577, 0.4895], ["O", 0.3688, 0.8896, 0.9798], ["O", 0.406, 0.0362, 0.8365], ["O", 0.9177, 0.0107, 0.6246], ["O", 0.8498, 0.4248, 0.965], ["O", 0.3647, 0.678, 0.9462], ["Si", 0.4152, 0.303, 0.7626], ["Ta", 0.6771, 0.4021, 0.7587], ["O", 0.0035, 0.3844, 0.4653], ["Ta", 0.6348, 0.1209, 0.9212], ["O", 0.6025, 0.9351, 0.657], ["O", 0.5943, 0.148, 0.8636], ["O", 0.6362, 0.2116, 0.5473], ["Si", 0.3077, 0.5795, 0.9187], ["O", 0.2154, 0.2859, 0.4801], ["O", 0.4986, 0.9929, 0.5718], ["O", 0.8289, 0.3467, 0.7808]]}, "definitions": "The barrier for holes is the channel's valence edge less the insulator's, and that for electrons is the insulator's conduction edge less the channel's. By our own rule, the glass's valence edge passes over one filled level for every 20 anions, which in oxides usually puts it 0.2 to 0.7 eV under the highest, and with nitrogen can put it further. Its conduction edge passes over up to as many empty levels that are spread over fewer than ten atoms.", "run_times": ["r²SCAN and HSE06 on the channel's crystal in our DFT code (8 atoms): 44 s on 16 vCPUs (Intel Xeon).", "melt, quench and vibrations of the glass with PET-MAD, 6 runs (104 atoms): 1,718 to 2,191 s each on 4 vCPUs (AMD EPYC).", "r²SCAN relaxation of the glass in our DFT code, 6 runs (104 atoms): 182 to 539 s each on 16 vCPUs (AMD EPYC, Intel Xeon).", "levels of the glass in our DFT code, once with HSE06 and twice with dielectric-dependent PBE0, 6 runs (104 atoms): 229 to 577 s each on 16 vCPUs (AMD EPYC, Intel Xeon).", "melt and quench of the insulator on the channel with PET-MAD, 10 runs (234 atoms): 741 to 1,506 s each on 16 vCPUs (AMD EPYC, Intel Xeon).", "r²SCAN relaxation of the stack in our DFT code, 10 runs (234 atoms): 200 to 891 s each on 16 vCPUs (AMD EPYC, Intel Xeon)."]}